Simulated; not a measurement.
{"formula": "MgMnCl6", "space_group": "C2", "property": "band gap", "method": {"name": "HSE06, without phonons or spin–orbit coupling", "program": "dft", "known_error": "In our tests on 44 magnetic insulators of 3d metals, HSE06 missed the measured gap, mostly an edge of absorption, by 0.7 eV on average, and was usually too wide."}, "notes": ["The least direct gap is taken within one spin.", "Coordinates of k are in the reciprocal axes of the conventional cell.", "The remaining notes are on the crystal's structure and ground state.", "r²SCAN+U+rVV10 can choose the wrong magnetic order, or give one to a crystal that really has none."], "values": {"band_gap_eV": 2.05, "gap_type": "indirect", "valence_top_at": "zone-boundary point k = (0, 1, 0)", "conduction_bottom_at": "zone-boundary point k = (0, 1, 0.5)", "least_direct_gap_eV": 2.3, "least_direct_gap_at": "zone-boundary point k = (0.5, 0.5, 0)", "sizes_of_the_largest_moments_within_atomic_spheres_μB": {"Mn": 3.18}}, "structure": {"cell": {"a": 6.095, "b": 10.524, "c": 6.076, "beta": 109.06}, "sites": [["Mg", "2a", 0, 0, 0], ["Mn", "2a", 0, 0.3331, 0], ["Cl", "4c", 0.2207, 0.1777, 0.236], ["Cl", "4c", 0.2348, 0.4844, 0.234], ["Cl", "4c", 0.2319, 0.337, 0.7702]], "relaxed_in": "r²SCAN+U+rVV10 (U = 1.7 eV on Mn)", "starting_structure": "a guess, made by putting other elements into another crystal's structure, and relaxing or resizing it with learned potentials"}, "ground_state": {"method": "r²SCAN+U+rVV10", "program": "dft", "energy_above_hull_meV_per_atom": 13, "band_gap_eV": 1.15, "magnetic_order": "ferromagnetic"}, "notes_on_the_results": {"notes": ["Both edges belong to the majority spin."]}, "run_times": {"this_property": ["HSE06 single point with band energies (8 atoms, 36 k-points, bands at 5 k-points, spin-polarised): 23 s on 16 vCPUs (AMD EPYC)."]}}